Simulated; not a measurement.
{"formula": "K11LiMn4O16", "space_group": "I-42m", "property": "band gap", "method": {"name": "HSE06, without phonons or spin–orbit coupling", "program": "dft", "known_error": "In our tests on 44 magnetic insulators of 3d metals, HSE06 missed the measured gap, mostly an edge of absorption, by 0.7 eV on average, and was usually too wide."}, "notes": ["HSE06's band edges were sought on its k-mesh, at points where the ground state's bands lie at or near their edges, and where its own levels pointed to a narrower gap. So a place that symmetry doesn't fix is usually taken from those bands, and is only rough.", "Excitations within a partly filled d shell can absorb light far below this gap.", "Coordinates of k are in the reciprocal axes of the conventional cell.", "The remaining notes are on the crystal's structure and ground state.", "r²SCAN+U can choose the wrong magnetic order, or give one to a crystal that really has none."], "caution": "The crystal's structure or ground state is in some doubt; see the notes after the results.", "values": {"band_gap_eV": 3.78, "gap_type": "indirect", "valence_top_at": "zone-boundary point k = (0, 0, 1)", "conduction_bottom_at": "Γ", "least_direct_gap_eV": 3.82, "least_direct_gap_at": "near k = (0.26, 0.08, 0.8)", "sizes_of_the_largest_moments_within_atomic_spheres_μB": {"Mn": 1.56}}, "structure": {"cell": {"a": 7.876, "c": 17.187}, "sites": [["K", "2a", 0, 0, 0], ["K", "4c", 0, 0.5, 0], ["K", "4d", 0, 0.5, 0.25], ["K", "4e", 0, 0, 0.2123], ["K", "8i", 0.197, 0.197, 0.3776], ["Li", "2b", 0, 0, 0.5], ["Mn", "8i", 0.2415, 0.2415, 0.1254], ["O", "8i", 0.1428, 0.1428, 0.5612], ["O", "8i", 0.21, 0.21, 0.7189], ["O", "16j", 0.0315, 0.2769, 0.1129]], "relaxed_in": "r²SCAN+U (U = 1.7 eV on Mn)", "starting_structure": "a measured one from the Crystallography Open Database"}, "ground_state": {"method": "r²SCAN+U", "program": "dft", "energy_above_hull_meV_per_atom": 7, "band_gap_eV": 2.33, "magnetic_order": "antiferromagnetic", "kind_of_order_is_decided_in_this_method": false}, "notes_on_the_results": {"notes": ["The remaining notes are on the crystal's structure and ground state.", "The magnetic order is undecided, since the lowest states are too close to rank with confidence.", "The gap depends on the order: in r²SCAN+U and on the same k-points, another state, with a net moment of 4.0 μB per formula unit, has a gap that is 0.13 eV narrower."]}, "run_times": {"this_property": ["HSE06 single point with band energies (32 atoms, 16 k-points, bands at 4 k-points, spin-polarised): 2.9 min on 16 vCPUs (AMD EPYC)."]}}